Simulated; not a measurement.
{"material": "amorphous Ga₀.₉Sn₀.₁O₁.₅₅ on 4H-SiC", "family": "amorphous insulators on GaN and silicon carbide", "design": {"channel": "4H-SiC", "host": "Ga", "guest": "Sn", "share": 0.1, "nitrogen": 0}, "what": "one cell of amorphous Ga₀.₉Sn₀.₁O₁.₅₅", "formula": "Ga44Sn5O76", "method": "Quenched from the melt with the learned potential PET-MAD, which also gave the vibrations, and relaxed with its cell in r²SCAN (our DFT code). The gap with vibrations is from one snapshot, so its difference from the gap at rest is noisy. A gap is at Γ. It passes over one filled level for every 20 anions, and up to as many empty ones that are spread over fewer than ten atoms. The optical permittivity is from r²SCAN in VASP.", "check_against_measurements": {"summary": "Barriers for holes were compared with 18 photoemission values from three groups, mostly of simple oxides on GaN. A change of insulator within one group's values was 0.63 eV off, against 1.03 eV for predicting no change, but among the metal oxides alone it was hardly better than predicting no change. Barriers for electrons failed the same check (1.6 eV off, no better than no change), and oxynitrides, the interface's own dipole and the other properties are unchecked.", "properties": {"barrier for holes": {"bar": "missed, with an error in a change of 0.63 eV, where 0.5 was allowed and predicting no change gives 1.03", "least_change_taken_as_resolved": "0.65 eV"}}, "failed": {"barrier for electrons": "an error in a change of 1.63 eV, against a bar of 0.50 and 1.60 for predicting no change"}}, "known_limit": "Against 12 measured cases on GaN and SiC, ten of this method's conduction edges were within about 0.8 eV, as often high as low. MgO's was about 3 eV too low, and that of an oxide of Al and Ti 1.5 eV too high. So a change in the barrier for electrons between insulators was no better than predicting none.", "caveats": ["By our own rule, a cell is partly crystallised if its cations' strongest Bragg peak is over half a perfect crystal's. Glassy ones have 0.15 to 0.4 of it, and some lie between.", "The hybrid's gaps of these glasses can miss those of real films by about 2 eV either way. Silica's is 9.9 eV against a measured 8.9 (Afanas'ev and Stesmans, 2000), and MgO's barriers on GaN are 2.3 eV for holes and 0.1 for electrons, against a measured 1.2 and 2.8 (Supardan and colleagues, 2019)."], "quench_ps": 14.4, "partly_crystallised": false, "density_g_cm3": 4.956, "optical_permittivity_zz": 3.421, "gap_ev": {"r2scan": 2.326, "hse06": 3.432, "dielectric_dependent_pbe0": 4.593, "dielectric_dependent_pbe0_with_vibrations": 4.231}, "cations": {"Ga": {"anions_around": 4.364, "median_bond_angstrom": 1.882}, "Sn": {"anions_around": 5.6, "median_bond_angstrom": 2.078}}, "largest_force_left_ev_angstrom": 0.014, "structure_from_learned_potential": {"lattice_angstrom": [[11.771, 0.0, 0.0], [0.0, 11.771, 0.0], [0.0, 0.0, 11.771]], "sites_fractional": [["Ga", 0.5817, 0.7218, 0.2372], ["O", 0.5753, 0.0568, 0.3649], ["O", 0.8045, 0.0506, 0.7611], ["O", 0.403, 0.2285, 0.9328], ["Ga", 0.7617, 0.3883, 0.6527], ["O", 0.3049, 0.0753, 0.4149], ["O", 0.1681, 0.6453, 0.2547], ["Ga", 0.2995, 0.0138, 0.2688], ["O", 0.7817, 0.1877, 0.9676], ["Sn", 0.9976, 0.6778, 0.3251], ["Ga", 0.1558, 0.7825, 0.5392], ["O", 0.2087, 0.8681, 0.9156], ["O", 0.6395, 0.6513, 0.4771], ["Ga", 0.5239, 0.1766, 0.2646], ["O", 0.0579, 0.9642, 0.8013], ["Ga", 0.4057, 0.1801, 0.7586], ["O", 0.632, 0.7031, 0.8516], ["O", 0.8034, 0.5938, 0.9855], ["O", 0.6791, 0.2201, 0.2924], ["O", 0.4366, 0.9889, 0.9898], ["O", 0.6912, 0.6126, 0.2232], ["Ga", 0.3268, 0.9947, 0.55], ["O", 0.1201, 0.4135, 0.1236], ["Sn", 0.3067, 0.7495, 0.292], ["O", 0.4446, 0.4756, 0.5305], ["Ga", 0.8752, 0.9175, 0.1439], ["O", 0.7921, 0.0441, 0.1969], ["O", 0.2299, 0.8829, 0.3603], ["Ga", 0.9111, 0.0427, 0.5021], ["O", 0.2635, 0.6899, 0.4642], ["Ga", 0.9627, 0.0788, 0.7575], ["Ga", 0.3577, 0.2099, 0.4703], ["O", 0.1561, 0.0074, 0.2064], ["Ga", 0.6892, 0.7973, 0.9748], ["Ga", 0.9744, 0.181, 0.323], ["O", 0.5975, 0.9236, 0.7043], ["Ga", 0.4757, 0.6523, 0.8408], ["Ga", 0.5538, 0.5731, 0.5787], ["O", 0.3011, 0.477, 0.3344], ["O", 0.3028, 0.7765, 0.117], ["Ga", 0.0805, 0.9185, 0.3206], ["Ga", 0.4502, 0.437, 0.3732], ["Ga", 0.7058, 0.158, 0.8281], ["O", 0.7596, 0.7847, 0.6354], ["O", 0.9632, 0.4004, 0.9817], ["Ga", 0.7238, 0.6605, 0.731], ["O", 0.3837, 0.1271, 0.1967], ["Ga", 0.737, 0.1979, 0.1245], ["O", 0.9172, 0.4377, 0.6044], ["Ga", 0.9543, 0.4273, 0.4501], ["O", 0.2101, 0.3596, 0.8951], ["O", 0.0111, 0.3336, 0.3386], ["O", 0.8403, 0.6806, 0.399], ["O", 0.2554, 0.1155, 0.782], ["Sn", 0.377, 0.395, 0.9325], ["O", 0.6732, 0.5215, 0.6707], ["Ga", 0.1685, 0.2061, 0.8801], ["O", 0.438, 0.8852, 0.5106], ["Ga", 0.7469, 0.7895, 0.4734], ["O", 0.9812, 0.9755, 0.0394], ["O", 0.9902, 0.1031, 0.6116], ["O", 0.2134, 0.5775, 0.0078], ["Ga", 0.7419, 0.9022, 0.763], ["O", 0.5782, 0.7946, 0.0999], ["Ga", 0.2279, 0.9538, 0.7818], ["O", 0.4004, 0.1273, 0.6031], ["Ga", 0.7343, 0.0656, 0.3464], ["Ga", 0.6976, 0.3274, 0.4032], ["O", 0.4479, 0.6572, 0.2871], ["O", 0.3917, 0.3364, 0.7472], ["O", 0.6022, 0.4497, 0.357], ["O", 0.8025, 0.3393, 0.1493], ["O", 0.2618, 0.318, 0.5129], ["O", 0.8121, 0.4396, 0.391], ["O", 0.4192, 0.8987, 0.2557], ["O", 0.4238, 0.7634, 0.9369], ["O", 0.845, 0.1642, 0.414], ["O", 0.0394, 0.8041, 0.4388], ["O", 0.2255, 0.5081, 0.6114], ["O", 0.3024, 0.6598, 0.8117], ["O", 0.6561, 0.939, 0.9134], ["Sn", 0.9604, 0.3815, 0.1641], ["Ga", 0.1066, 0.4668, 0.9511], ["O", 0.3895, 0.9267, 0.7524], ["Ga", 0.2151, 0.5401, 0.4549], ["Ga", 0.813, 0.6328, 0.1296], ["Ga", 0.1936, 0.6035, 0.7304], ["O", 0.7808, 0.3001, 0.783], ["O", 0.1926, 0.1354, 0.011], ["O", 0.4905, 0.6824, 0.6758], ["Ga", 0.2657, 0.7251, 0.9589], ["Ga", 0.5183, 0.9155, 0.3786], ["O", 0.827, 0.8159, 0.8652], ["O", 0.7994, 0.7923, 0.0955], ["O", 0.0353, 0.7265, 0.9496], ["O", 0.084, 0.6845, 0.6472], ["O", 0.2137, 0.9087, 0.6179], ["O", 0.9902, 0.1961, 0.1678], ["O", 0.4557, 0.2768, 0.3687], ["O", 0.3738, 0.4232, 0.1024], ["O", 0.6874, 0.3012, 0.5534], ["Ga", 0.9824, 0.5608, 0.6792], ["Ga", 0.3353, 0.3981, 0.6209], ["O", 0.7943, 0.9487, 0.4533], ["O", 0.8655, 0.6058, 0.7654], ["Ga", 0.8866, 0.2915, 0.9038], ["O", 0.4858, 0.5054, 0.8815], ["Ga", 0.4816, 0.8363, 0.6544], ["O", 0.9775, 0.8323, 0.2348], ["Ga", 0.081, 0.0883, 0.0974], ["Ga", 0.4362, 0.1331, 0.0481], ["Ga", 0.0495, 0.8781, 0.9327], ["Ga", 0.8995, 0.6789, 0.9017], ["O", 0.0242, 0.047, 0.3868], ["O", 0.0778, 0.5227, 0.8018], ["O", 0.6395, 0.8249, 0.3474], ["O", 0.9352, 0.5641, 0.2059], ["O", 0.0554, 0.5476, 0.4345], ["Ga", 0.5176, 0.9723, 0.8467], ["O", 0.5536, 0.1275, 0.8067], ["Sn", 0.248, 0.5121, 0.168], ["O", 0.0086, 0.2039, 0.8455], ["Ga", 0.7202, 0.5657, 0.3707], ["Ga", 0.4355, 0.8511, 0.0687], ["O", 0.5783, 0.1756, 0.1116]]}, "structure_after_r2scan": {"lattice_angstrom": [[11.893, -0.119, 0.089], [-0.119, 11.733, -0.052], [0.089, -0.052, 11.714]], "sites_fractional": [["Ga", 0.58, 0.719, 0.2339], ["O", 0.5747, 0.0558, 0.3649], ["O", 0.806, 0.0495, 0.7585], ["O", 0.4073, 0.2319, 0.9332], ["Ga", 0.7599, 0.3877, 0.6546], ["O", 0.3173, 0.0683, 0.4201], ["O", 0.1682, 0.6439, 0.2566], ["Ga", 0.3014, 0.0141, 0.271], ["O", 0.7842, 0.1852, 0.9673], ["Sn", 0.9952, 0.6794, 0.3248], ["Ga", 0.1549, 0.7863, 0.5381], ["O", 0.2104, 0.8647, 0.913], ["O", 0.6397, 0.6518, 0.4798], ["Ga", 0.5263, 0.1758, 0.2658], ["O", 0.0617, 0.9661, 0.807], ["Ga", 0.4099, 0.184, 0.762], ["O", 0.6359, 0.7021, 0.8541], ["O", 0.8069, 0.589, 0.9841], ["O", 0.6804, 0.2208, 0.2947], ["O", 0.4381, 0.9907, 0.9896], ["O", 0.6891, 0.6119, 0.2208], ["Ga", 0.3377, 0.9935, 0.5599], ["O", 0.1176, 0.4136, 0.1247], ["Sn", 0.3073, 0.7493, 0.2902], ["O", 0.4427, 0.4746, 0.5314], ["Ga", 0.8763, 0.9177, 0.1467], ["O", 0.7923, 0.044, 0.1989], ["O", 0.2274, 0.8824, 0.354], ["Ga", 0.9079, 0.039, 0.5004], ["O", 0.262, 0.6935, 0.4631], ["Ga", 0.964, 0.0729, 0.7569], ["Ga", 0.3643, 0.2068, 0.4745], ["O", 0.1599, 0.0147, 0.2078], ["Ga", 0.6903, 0.8026, 0.9755], ["Ga", 0.9683, 0.1819, 0.3222], ["O", 0.5974, 0.9192, 0.7059], ["Ga", 0.4809, 0.6516, 0.8428], ["Ga", 0.555, 0.5687, 0.5806], ["O", 0.2973, 0.475, 0.3356], ["O", 0.3062, 0.7737, 0.1139], ["Ga", 0.0813, 0.9202, 0.3178], ["Ga", 0.4463, 0.4385, 0.3727], ["Ga", 0.7075, 0.1549, 0.8291], ["O", 0.7601, 0.7858, 0.6357], ["O", 0.9646, 0.3985, 0.9808], ["Ga", 0.7256, 0.6602, 0.7304], ["O", 0.3873, 0.1266, 0.1972], ["Ga", 0.7383, 0.1973, 0.1245], ["O", 0.914, 0.438, 0.6057], ["Ga", 0.9476, 0.4301, 0.4501], ["O", 0.2088, 0.3608, 0.8935], ["O", 0.0034, 0.336, 0.3385], ["O", 0.8378, 0.6842, 0.3959], ["O", 0.2584, 0.117, 0.7807], ["Sn", 0.374, 0.3971, 0.9305], ["O", 0.6726, 0.5203, 0.6723], ["Ga", 0.166, 0.2064, 0.8753], ["O", 0.4404, 0.881, 0.5116], ["Ga", 0.7433, 0.79, 0.473], ["O", 0.985, 0.976, 0.0443], ["O", 0.9959, 0.0847, 0.6096], ["O", 0.2106, 0.579, 0.0093], ["Ga", 0.7414, 0.9011, 0.7623], ["O", 0.5765, 0.7936, 0.0974], ["Ga", 0.2281, 0.9553, 0.7816], ["O", 0.4111, 0.1293, 0.6069], ["Ga", 0.7324, 0.0673, 0.3492], ["Ga", 0.6905, 0.3314, 0.405], ["O", 0.4449, 0.6549, 0.2844], ["O", 0.39, 0.3409, 0.7474], ["O", 0.5984, 0.4523, 0.3583], ["O", 0.8023, 0.3398, 0.1497], ["O", 0.262, 0.3064, 0.5176], ["O", 0.807, 0.4432, 0.3938], ["O", 0.4195, 0.8974, 0.255], ["O", 0.4261, 0.7702, 0.9285], ["O", 0.8434, 0.1636, 0.4199], ["O", 0.0396, 0.8059, 0.439], ["O", 0.2226, 0.5061, 0.6064], ["O", 0.3053, 0.6478, 0.8132], ["O", 0.6555, 0.9424, 0.913], ["Sn", 0.9588, 0.3825, 0.1637], ["Ga", 0.1061, 0.4679, 0.9494], ["O", 0.3891, 0.9288, 0.7469], ["Ga", 0.2097, 0.5442, 0.452], ["Ga", 0.8125, 0.6321, 0.128], ["Ga", 0.1945, 0.6029, 0.7277], ["O", 0.782, 0.2987, 0.7827], ["O", 0.191, 0.1398, 0.0076], ["O", 0.4925, 0.6787, 0.6782], ["Ga", 0.2692, 0.7244, 0.9558], ["Ga", 0.5179, 0.9133, 0.3772], ["O", 0.8263, 0.8201, 0.8675], ["O", 0.797, 0.7929, 0.0976], ["O", 0.0312, 0.7274, 0.9527], ["O", 0.0877, 0.6852, 0.6476], ["O", 0.2153, 0.9102, 0.6183], ["O", 0.9882, 0.1978, 0.1669], ["O", 0.4573, 0.2777, 0.3689], ["O", 0.3687, 0.4242, 0.1012], ["O", 0.682, 0.3026, 0.5552], ["Ga", 0.9837, 0.5611, 0.6804], ["Ga", 0.3303, 0.3971, 0.6201], ["O", 0.7881, 0.9479, 0.453], ["O", 0.867, 0.6118, 0.7622], ["Ga", 0.8884, 0.2896, 0.9009], ["O", 0.4891, 0.5073, 0.8904], ["Ga", 0.4823, 0.8318, 0.6545], ["O", 0.9791, 0.8313, 0.2327], ["Ga", 0.0835, 0.0924, 0.1], ["Ga", 0.4405, 0.1361, 0.0477], ["Ga", 0.0536, 0.8783, 0.9372], ["Ga", 0.8971, 0.6829, 0.9012], ["O", 0.0155, 0.0458, 0.3795], ["O", 0.0774, 0.5222, 0.8002], ["O", 0.6361, 0.8221, 0.3457], ["O", 0.9326, 0.5651, 0.2054], ["O", 0.0508, 0.5509, 0.4347], ["Ga", 0.5177, 0.9717, 0.8453], ["O", 0.5559, 0.1281, 0.8076], ["Sn", 0.2453, 0.5117, 0.1681], ["O", 0.0088, 0.2039, 0.8397], ["Ga", 0.7181, 0.568, 0.3689], ["Ga", 0.4377, 0.8522, 0.0669], ["O", 0.5813, 0.1763, 0.1114]]}, "run_times": ["r²SCAN and HSE06 on the channel's crystal in our DFT code (8 atoms): 8 s on 16 vCPUs (Intel Xeon).", "melt, quench and vibrations of the glass with PET-MAD, 6 runs (125 atoms): 1,411 to 2,891 s each on 4 vCPUs (AMD EPYC, Intel Xeon).", "r²SCAN relaxation of the glass in our DFT code, 6 runs (125 atoms): 175 to 700 s each on 16 vCPUs (Intel Xeon).", "levels of the glass in our DFT code, once with HSE06 and twice with dielectric-dependent PBE0, 6 runs (125 atoms): 685 to 1,066 s each on 16 vCPUs (Intel Xeon).", "melt and quench of the insulator on the channel with PET-MAD, 10 runs (292 atoms): 824 to 1,701 s each on 16 vCPUs (AMD EPYC, Intel Xeon).", "r²SCAN relaxation of the stack in our DFT code, 10 runs (388 atoms): 223 to 685 s each on 16 vCPUs (Intel Xeon)."]}